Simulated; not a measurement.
{"formula": "Ba3Cr2O8", "space_group": "R-3m", "property": "relaxed structure and ground state", "method": {"name": "LDA", "program": "dft", "in_general": "The crystal is relaxed with density functional theory in a plane-wave PAW code, using LDA, the local density approximation, with spin. DFT starts from a learned potential's guess (PET-MAD or PET-OMat) where that lies near the starting structure, and from the starting structure too where the guess goes far. A few collinear magnetic orders are tried wherever a moment survives, and the relaxation keeps the starting symmetry unless such an order lowers it. All this is at 0 K, for perfectly ordered crystals, without zero-point energy, spin–orbit coupling, a Hubbard U or long-range dispersion forces.", "caveats": ["The ground state's runs didn't search the filling of the open d or f shell, so a state of lower energy, perhaps with a gap, may have been missed.", "Its PAW files were made for PBE, and in tests two programs' LDA formation energies typically differed by 0.01 eV per atom, and by 0.02 in oxides."]}, "caution": "Some of these results are doubtful; see the notes after them.", "values": {"volume_Å3_per_atom": 14.64, "density_g_per_cm3": 5.62, "formation_energy_eV_per_atom": -2.808, "band_gap_eV": 0.0, "magnetic_order": "ferromagnetic", "net_spin_moment_μB_per_formula_unit": 2.0, "largest_atomic_spin_moment_μB": 0.67}, "structure": {"cell": {"a": 5.6, "c": 21.019}, "sites": [["Ba", "3a", 0, 0, 0], ["Ba", "6c", 0, 0, 0.2055], ["Cr", "6c", 0, 0, 0.4069], ["O", "6c", 0, 0, 0.3274], ["O", "18h", 0.163, 0.837, 0.5651]], "relaxed_in": "LDA", "starting_structure": "a measured one from the Crystallography Open Database", "before_relaxation": {"space_group": "R-3m", "cell": {"a": 5.745, "c": 21.388}, "sites": [["Ba", "3a", 0, 0, 0], ["Ba", "6c", 0, 0, 0.2059], ["Cr", "6c", 0, 0, 0.407], ["O", "6c", 0, 0, 0.3287], ["O", "18h", 0.1617, 0.8383, 0.5654]]}}, "measured": ["Measured at an unlisted temperature: a = 5.745 Å and c = 21.388 Å (Aczel et al., Acta Crystallographica E, 2007; COD 2216715). The relaxed volume is 6.6% smaller. In the measured cell, the relaxed fractional coordinates put every atom within 0.03 Å of its measured place."], "notes_on_the_results": {"notes": ["Relaxed Ba₃Cr₂O₈: space group R-3m, 13 atoms in the primitive cell, 14.64 Å³ per atom, 5.62 g/cm³", "Neighbours: Ba1 has 12 O (6 at 2.70 and 6 at 3.24 Å). Ba2 has 10 O (1 at 2.56, 3 at 2.74 and 6 at 2.85 Å). Cr has 4 O (1 at 1.67 and 3 at 1.69 Å) [CrO₄ tetrahedron]. O1 has 1 Cr at 1.67 Å and 4 Ba (1 at 2.56 and 3 at 3.24 Å). O2 has 1 Cr at 1.69 Å and 4 Ba (1 at 2.70, 1 at 2.74 and 2 at 2.85 Å). The shortest Ba–Cr distance is 3.43 Å, Ba–Ba 3.62 Å and Cr–Cr 3.92 Å.", "Formation energy: −2.808 eV per atom, from bcc Ba (space group Im-3m), bcc Cr (space group Im-3m) and O₂ molecules.", "Magnetism: undecided, since the lowest states are too close to rank with confidence. One has opposed spins and no net moment, and the results here are for another, which is ferromagnetic, with a net moment of 2.00 μB per formula unit (μ₀M = 0.122 T). The moments within atomic spheres, whose radii are about 0.4 of each atom's shortest bond and so grow with it, are Cr 0.67 μB.", "This is the lowest state found from 19 collinear starts. On the structure relaxed from parallel spins, rougher runs with fewer k-points give the states these energies in meV per Cr, by the share of Cr–Cr pairs that are opposed: parallel, 0; all at 3.92 Å and none at 4.47 Å, +3.4; all at 3.92 Å and all at 4.47 Å, +5.3; none at 3.92 Å and all at 4.47 Å, +6.1. With the full k-points, and relaxed only where that promised a gain, the best other state lies 3.7 meV per Cr higher. The list leaves out further states, from +12.4 up.", "The Cr ions lie on a symmetry axis with their d level partly filled. Uniform strains that split it led to no clearly lower state, but no run started from a Jahn–Teller distortion that alternates from ion to ion. So LDA could have missed a gap that needs such a distortion, or an order of the orbitals or charges.", "Band gap (LDA): none, so it is a metal. The density of states at the Fermi level, averaged over about 0.1 eV, is 0.81 per eV per atom. Its spin polarisation is 100%, in favour of the majority spin. It is a half-metal: the minority spin has a gap of 3.54 eV, with the Fermi level 3.11 eV above the gap's lower edge."]}, "run_times": {"this_calculation": ["LDA single point, 18 runs: from 3 s (13 atoms, 108 k-points, light settings) to 22 s (26 atoms, 50 k-points, spin-polarised, light settings) on 4 vCPUs, summing to 3.3 min.", "LDA single point, 9 runs (spin-polarised): from 5 s (26 atoms, 64 k-points, light settings) to 62 s (52 atoms, 64 k-points, light settings) on 16 vCPUs, summing to 2.5 min.", "LDA relaxation, 3 runs (13 atoms, spin-polarised): from 40 s (486 k-points, 2 steps) to 87 s (200 k-points, 10 steps) on 16 vCPUs (AMD EPYC), summing to 2.9 min.", "LDA single point with band energies, 3 runs (13 atoms, 784 k-points, spin-polarised): from 10 s (bands at 11 k-points) to 13 s (bands at 154 k-points) on 16 vCPUs (AMD EPYC), summing to 34 s.", "Together these used 1.8 vCPU-hours."]}}